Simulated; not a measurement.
{"formula": "Hf2CuZn", "space_group": "Fm-3m", "property": "Bader charges", "method": {"name": "r²SCAN, with Bader's analysis of the density", "program": "our DFT code", "known_error": "In our tests on over 100 crystals, our DFT code's and VASP's mean charges of an element differed by 0.01 e in the median, and by about 0.3 e at most, in perchlorates, where our DFT code's match a calculation with all the electrons."}, "notes": ["A Bader charge is not an oxidation state: in a salt it's usually smaller, and in an alloy it also counts how the atoms share the space.", "Our own script averages the atoms' charges, and gives any maximum of the density on a bond between two like atoms of a non-metal or metalloid to those atoms.", "Electrons between the atoms, as in an electride, count as an atom's unless the density has a maximum there.", "The values leave out spin–orbit coupling."], "caution": "The crystal's structure or ground state is in some doubt; see the notes after the results.", "structure": {"cell": {"a": 6.516}, "sites": [["Hf", "8c", 0.25, 0.25, 0.25], ["Cu", "4a", 0, 0, 0], ["Zn", "4b", 0.5, 0.5, 0.5]], "relaxed_in": "r²SCAN", "starting_structure": "a calculated one from the Alexandria database"}, "values": {"mean_charges_e": {"Hf": 1.21, "Cu": -1.25, "Zn": -1.17}, "mean_basin_volumes_Å3": {"Hf": 16.0, "Cu": 18.4, "Zn": 18.8}}, "ground_state": {"method": "r²SCAN", "program": "our DFT code", "energy_above_hull_meV_per_atom": 75, "magnetic_order": "ferromagnetic"}, "notes_on_the_results": {"notes": ["The remaining notes are on the crystal's structure and ground state.", "DFT often gives a metal weak moments that the real one lacks, so this one's may not be real."]}, "run_times": {"this_property": ["Our DFT code, r²SCAN single point with Bader charges (4 atoms, 3,456 k-points, spin-polarised): 58 s on 4 vCPUs (AMD EPYC)."]}}